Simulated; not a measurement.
{"formula": "Ca2WO5", "space_group": "P2_1/c", "property": "Seebeck coefficient against doping and temperature", "of": {"carriers": "holes"}, "method": {"name": "Boltzmann equation at a constant relaxation time, on r²SCAN's bands with spin–orbit coupling", "program": "The DFT code and BoltzTraP2 26.3.1", "known_error": "In our only tests with gaps over 1 eV in r²SCAN, on three oxides and TiCoSb, whose gaps reach 2.2 eV, it fell short of all 14 measured coefficients, typically by a third. Our checks add no k-points between the lines that a note describes, so a value can occasionally be off by several times what they show, above all where many bands cross near an edge, as in a supercell."}, "notes": ["Each mass is that of one parabolic band with as many holes and the same conductivity or Seebeck coefficient.", "The values without an axis are for grains of all orientations side by side. In so low a symmetry the axes are the conductivity's principal ones, which are found anew at each doping and temperature.", "While one sign of carrier conducts, the coefficient depends on how the relaxation time changes with energy, and not on its length. The second set of values has scattering in proportion to the density of states, which in doped crystals missed measurements by more, nearly always falling short, and sometimes had the wrong sign.", "Doping only moves the Fermi level in the static crystal's bands, which is crude at 10²¹ per cm³. Phonon drag and polarons are left out, and whether the crystal can be so doped or so heated isn't calculated.", "The remaining notes are on the crystal's structure and ground state.", "In a wide-gap oxide of Ti, V, Nb, Ta, Mo or W, the gap in r²SCAN is typically 0 to 15% below the measured edge of absorption, by our tests."], "caution": "Some of these results are doubtful; see the notes after them.", "values": {"net_doping_per_cm3": [1e+18, 1e+19, 1e+20, 1e+21], "seebeck_coefficient_microvolt_per_K": {"300 K": [711, 513, 320, 147], "600 K": [798, 600, 402, 208], "900 K": [849, 651, 453, 258]}, "seebeck_coefficient_with_scattering_by_density_of_states_microvolt_per_K": {"300 K": [591, 393, 199, 38], "600 K": [723, 525, 328, 145], "900 K": [795, 597, 400, 212]}, "seebeck_coefficient_by_axis_microvolt_per_K": {"best conducting": {"300 K": [718, 520, 327, 155], "600 K": [808, 610, 412, 218], "900 K": [862, 664, 466, 271]}, "second": {"300 K": [689, 491, 299, 127], "600 K": [772, 574, 376, 180], "900 K": [813, 615, 417, 219]}, "third": {"300 K": [724, 526, 331, 147], "600 K": [798, 599, 401, 204], "900 K": [838, 640, 442, 245]}}, "conductivity_over_relaxation_time_1e18_per_ohm_m_s": {"300 K": [0.0052, 0.051, 0.49, 3.7], "600 K": [0.0026, 0.026, 0.25, 2.2], "900 K": [0.0019, 0.019, 0.19, 1.8]}, "conductivity_over_relaxation_time_by_axis_1e18_per_ohm_m_s": {"best conducting": {"300 K": [0.0093, 0.092, 0.88, 6.8], "600 K": [0.0049, 0.049, 0.48, 4.4], "900 K": [0.0038, 0.038, 0.38, 3.6]}, "second": {"300 K": [0.0044, 0.043, 0.41, 2.8], "600 K": [0.0018, 0.018, 0.18, 1.5], "900 K": [0.0012, 0.012, 0.11, 1.0]}, "third": {"300 K": [0.0019, 0.019, 0.18, 1.5], "600 K": [0.00098, 0.0098, 0.096, 0.86], "900 K": [0.00071, 0.0071, 0.07, 0.65]}}, "fermi_level_below_the_valence_band_top_eV": {"300 K": [-0.15, -0.09, -0.03, 0.04], "600 K": [-0.37, -0.26, -0.14, -0.01], "900 K": [-0.62, -0.44, -0.26, -0.07]}, "conductivity_mass_in_electron_masses": {"300 K": [5.4, 5.5, 5.7, 7.6], "600 K": [11, 11, 11, 13], "900 K": [15, 15, 15, 16]}, "seebeck_mass_in_electron_masses": {"300 K": [5.4, 5.4, 5.5, 5.9], "600 K": [5.3, 5.3, 5.3, 5.1], "900 K": [5.2, 5.2, 5.2, 5.2]}, "highest_power_factor_over_relaxation_time_1e10_W_per_m_K2_s": {"300 K": 8.3, "600 K": 9.7, "900 K": 12}, "doping_at_that_power_factor_per_cm3": {"300 K": 7e+20, "600 K": 1e+21, "900 K": 1e+21}, "seebeck_coefficient_at_that_power_factor_microvolt_per_K": {"300 K": 174, "600 K": 208, "900 K": 258}, "gap_of_these_bands_eV": 3.16}, "structure": {"cell": {"a": 7.435, "b": 5.285, "c": 11.062, "beta": 109.11}, "sites": [["Ca", "4e", 0.1542, 0.0812, 0.3137], ["Ca", "4e", 0.3406, 0.5103, 0.1292], ["W", "2a", 0, 0, 0], ["W", "2b", 0.5, 0, 0], ["O", "4e", 0.0055, 0.229, 0.6126], ["O", "4e", 0.1139, 0.7033, 0.6457], ["O", "4e", 0.2511, 0.1277, 0.0003], ["O", "4e", 0.3929, 0.6926, 0.9276], ["O", "4e", 0.4438, 0.1538, 0.8332]], "relaxed_in": "r²SCAN", "starting_structure": "a calculated one from the Materials Project"}, "ground_state": {"method": "r²SCAN", "program": "dft", "energy_above_hull_meV_per_atom": 41, "magnetic_order": "none"}, "notes_on_the_results": {"notes": ["The holes are so heavy that they may hop rather than move in bands, which the calculation assumes.", "The bands have a gap of 3.16 eV, against a gap of 3.22 eV without spin–orbit coupling.", "Within 0.3 eV of their top, the valence bands have maxima at Γ (one valley), at the zone-boundary point k = (0, 0, 0.5) (one valley, 0.04 eV lower), at a point near k = (0, 0.33, 0) (2 valleys, 0.05 eV lower), at the zone-boundary point k = (0.5, 0.5, −0.5) (one valley, 0.08 eV lower) and further off at other points. Here k is in the reciprocal axes of the conventional cell. Valleys with a barrier of under 15 meV between them count as one. Where two bands cross, the interpolation can make the crossing look like a valley.", "The sums count the calculated bands' states within 1.2 eV of the band edges, with BoltzTraP2's limit on the Fermi function's argument (fd._FD_XMAX) set to 60. For the second set, our script finds the mean squared velocity at each energy in bins of 0.005 meV, on up to eight randomly shifted k-meshes.", "BoltzTraP2 interpolated the bands from 296 k-points that symmetry leaves distinct, and misses further points near the edges by about 1 meV. The crystal's lattice planes lie up to 10.5 Å apart, so each k-point near a band edge was put on a line of 12 across the zone, at right angles to those planes. As a check, the sums were repeated with lines of half as many, and with a Fourier series that is smoother from one line to the next, each time with other random shifts. That changes the given tables of Seebeck coefficients and conductivities by 2% or less, with a coefficient's size taken as at least 86 μV/K and at most 500.", "The highest power factor is sought among the dopings of 10¹⁷ to 10²¹ per cm³ that give the coefficient the carriers' own sign, and leave the Fermi level within 0.5 eV of the gap. At 600 and 900 K it is still rising at one of those limits.", "The remaining notes are on the crystal's structure and ground state.", "Learned potentials relaxed some other structures of this formula and put them higher, and DFT didn't calculate them, so one may still be lower."]}, "run_times": {"this_property": ["r²SCAN+SOC single point with band energies, 2 runs (32 atoms, 24 k-points): 50 s (bands at 33 k-points) and 2.2 min (bands at 126 k-points) on 16 vCPUs (AMD EPYC).", "r²SCAN+SOC single point with band energies, 2 runs (32 atoms, 24 k-points): 95 s (bands at 86 k-points) and 4.8 min (bands at 85 k-points) on 16 vCPUs (Intel Xeon).", "BoltzTraP2, band interpolation and Boltzmann transport, 3 runs (32 atoms, 28 bands): from 21 s (152 irreducible k-points) to 34 s (296 irreducible k-points) on 4 vCPUs (Intel Xeon), summing to 83 s.", "BoltzTraP2, band interpolation and search for valleys (32 atoms, 28 bands, 131 irreducible k-points): 2 s on 4 vCPUs (AMD EPYC).", "Together these used 2.6 vCPU-hours."]}}